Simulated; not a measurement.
{"formula": "Cs2Cu2NpSe4", "space_group": "C2/m", "property": "refractive index and optical absorption", "method": {"name": "r²SCAN+rVV10 by independent particles, moved to HSE06's gap, without excitons, local fields, phonons or spin–orbit coupling", "program": "dft", "known_error": "We have no test on magnets, and in our tests on 54 other crystals with direct gaps over 1.2 eV, it missed the refractive index measured below the gap by 3% on average."}, "notes": ["Spin–orbit coupling, which is left out, splits a partly filled f shell, and may change the gap and this spectrum markedly.", "The onsets share the error of HSE06's gap. We have no test on such magnets, and in our tests on four magnetic dioxides of actinides HSE06 missed the measured gap by 0.3 eV on average.", "The remaining notes are on the crystal's structure and ground state.", "A partly filled 5f shell has several states in r²SCAN, and a calculation can end in one that is up to 0.1 eV per atom above the lowest, with another gap and another ranking of the magnetic orders.", "The ground state's moments on neptunium are the spins alone, without the orbital moments that spin–orbit coupling brings. The real moments on neptunium, and their order, may be quite different, or they may vanish.", "r²SCAN puts the filled 5f levels of neptunium too high and the empty ones too low, so the real gap may be much wider than r²SCAN's.", "r²SCAN+rVV10 can choose the wrong magnetic order, or give one to a crystal that really has none."], "caution": "Some of these results are doubtful; see the notes after them.", "structure": {"cell": {"a": 14.986, "b": 4.138, "c": 8.353, "beta": 108.1}, "sites": [["Cs", "4i", 0.1394, 0, 0.5603], ["Cu", "4i", 0.321, 0, 0.0159], ["Np", "2a", 0, 0, 0], ["Se", "4i", 0.1957, 0, 0.1555], ["Se", "4i", 0.4777, 0, 0.2218]], "relaxed_in": "r²SCAN+rVV10", "starting_structure": "a calculated one from the Alexandria database"}, "values": {"refractive_index_at_long_wavelengths": 2.57, "electronic_permittivity": 6.6, "refractive_index_at_589_nm": 3.13, "refractive_index_at_589_nm_by_polarisation": {"nearly perpendicular to the ab plane": 2.5, "along b": 3.0, "at 3° from a": 3.78}, "birefringence_at_long_wavelengths": 0.45, "birefringence_at_589_nm": 1.28, "abbe_number": null, "onset_of_direct_absorption_at_1_per_μm_eV": 1.57, "onset_above_band_gap_eV": 0.33, "onset_of_direct_absorption_at_10_per_μm_eV": 2.09, "direct_absorption_at_589_nm_per_μm": 11, "efficiency_of_an_ideal_solar_cell_0.5_μm_thick_by_direct_absorption_percent": 21.9}, "ground_state": {"method": "r²SCAN+rVV10", "program": "dft", "energy_above_hull_meV_per_atom": 0, "magnetic_order": "antiferromagnetic", "kind_of_order_is_decided_in_this_method": false}, "notes_on_the_results": {"notes": ["Every transition is moved up by 0.81 eV, which makes the least direct gap 1.49 eV, as in HSE06. The band gap in HSE06 is 1.24 eV, and without phonons nothing is absorbed between the two.", "The transition across r²SCAN+rVV10's least direct gap is forbidden or nearly so: its Kane energy 2|p|²/m is under 0.01 eV. The first transition at that point whose mean Kane energy is 1 eV or more lies 2.27 eV higher.", "Some polarisation reaches 1 per μm at 1.54 eV, and at 1.86 eV all of them do, a spread of 0.32 eV. The first polarisation lies along b and the last along c, 90° apart. In between, the strongest absorption falls back to 1.6 per μm, at 1.77 eV.", "Up to 8 eV, the mean ε₂, smoothed by 0.1 eV, has peaks of 4.1 at 2.3 eV and 5.4 at 5.0 eV.", "Light of 589 nm lies above the direct gap, so the index there is the real part of a complex one, which we haven't tested and which can change fast with the wavelength. The mean index doesn't rise from 656 nm to 486, where it is 3.15 and 2.51, so it has no Abbe number.", "Sunlight (AM1.5G) offers 38.2 mA/cm² above the band gap of 1.24 eV, of which a film 500 nm thick on a mirror, with no reflection at its front, absorbs 25.6 by direct transitions. With only the radiative loss of a perfect absorber with that gap, a film's efficiency would be 21.9%. That is as uncertain as the absorption near the edge.", "The shift exceeds the gap that it corrects, so the strength of the absorption near the edge is uncertain. Where that absorption is strong, the index is uncertain too, even at long wavelengths. In a magnet one shift for all transitions is crude, and those within an ion's own shell, which colour many such crystals, are missing. With Np, spin–orbit coupling could lower the edge by anything from almost nothing to about 1.2 eV, and no value from this spectrum is corrected for that. If p, d or f levels of Np form a band edge, spin–orbit coupling mixes them, which can brighten a weak or forbidden transition, though not one that parity forbids, and can shrink the spread between polarisations. r²SCAN+rVV10 misplaces the f levels of Np, so the transitions from or to them are unreliable.", "The remaining notes are on the crystal's structure and ground state.", "The magnetic order is undecided, since the lowest states are too close to rank with confidence.", "The gap depends on the order: in r²SCAN+rVV10 and on the same k-points, another state, with a net moment of 3.0 μB per formula unit, has a gap that is 0.08 eV narrower."]}, "run_times": {"this_property": ["HSE06 single point with band energies (18 atoms, 18 k-points, bands at 7 k-points, spin-polarised): 40 min on 16 vCPUs (Intel Xeon).", "PBEsol+U single point, with its SCF unconverged (18 atoms, 6 k-points, spin-polarised): 96 s on 4 vCPUs (Intel Xeon).", "PBEsol+U single point, 2 runs (18 atoms, 6 k-points, spin-polarised): 26 s to 6.2 min each on 4 vCPUs (Intel Xeon).", "PBEsol+U search for the lowest filling of the orbitals (18 atoms, 6 k-points, spin-polarised, light settings): 6.6 min on 4 vCPUs (Intel Xeon).", "HSE06 single point with band energies, with its SCF unconverged, 2 runs (18 atoms, 18 k-points, bands at 7 k-points, spin-polarised): 4.8 to 7.4 min each on 16 vCPUs (Intel Xeon).", "r²SCAN+rVV10 single point with independent-particle optics, 2 runs (18 atoms, 80 k-points, spin-polarised): 3.5 min (1 k-point for the optics, 52 empty bands) and 71 min (112 empty bands, k·p interpolation between the k-points) on 16 vCPUs (Intel Xeon).", "Together these used 35 vCPU-hours."]}}